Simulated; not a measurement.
{"formula": "KTlFeCl5", "space_group": "C2/c", "property": "relaxed structure and formation energy", "method": {"name": "r²SCAN+U+rVV10 (U = 2.5 eV on Fe)", "program": "our DFT code", "known_error": "On oxides and halides with a U in our tests, it missed measured formation enthalpies by 0.03 eV per atom and volumes by 2% on average. Its competing phases and elements may have used any of our builds. Put on one zero, their energies agreed within 0.13 meV per atom in nine of ten, but about one magnetic run in fifty ended in another state."}, "notes": ["A learned potential took the relaxation's first steps, and DFT finished it. No distortion of lower symmetry was looked for, except any that an order of spins or orbitals brings, so the crystal may be unstable against one.", "The values with spin–orbit coupling rest on a further run, with no atom moved and the spins started along c. All the others leave it out. In our tests on six compounds, our DFT code and VASP differed by 0.01 eV per atom on average in the coupling's effect on the formation energy.", "The hull is built from a list of measured and predicted phases of these elements, in the same method. Most of those were relaxed by a learned potential and then loosely by DFT, which in a few left the potential's cell as it was.", "The energies of the metals with a U, and of O₂, F₂ and Cl₂, each have a shift that is fitted to measured formation enthalpies.", "A label such as Cl1 counts that element's sites, in the structure's order.", "The formation energy is relative to bcc K, hcp Tl, Fe's fitted energy and Cl₂'s fitted energy.", "Our list of phases has no other structure of this formula, so none was compared.", "In our tests on five chlorides and bromides, the gap in r²SCAN with a U was up to 1.5 eV too narrow.", "r²SCAN+U+rVV10 can choose the wrong magnetic order, or give one to a crystal that really has none."], "caution": "Some of these results are doubtful; see the notes after them.", "structure": {"cell": {"a": 10.199, "b": 14.592, "c": 8.953, "beta": 135.47}, "sites": [["K", "4a", 0, 0, 0], ["Tl", "4e", 0, 0.3356, 0.25], ["Fe", "4e", 0, 0.648, 0.25], ["Cl", "4e", 0, 0.1416, 0.25], ["Cl", "8f", 0.1437, 0.2686, 0.6993], ["Cl", "8f", 0.1995, 0.4483, 1.0209]], "relaxed_in": "r²SCAN+U+rVV10 (U = 2.5 eV on Fe)", "before_relaxation": {"source": "a calculated one from the Alexandria database", "space_group": "C2/c", "cell": {"a": 9.628, "b": 12.844, "c": 10.287, "beta": 111.84}, "sites": [["K", "4a", 0, 0, 0], ["Tl", "4e", 0, 0.329, 0.25], ["Fe", "4e", 0, 0.6825, 0.25], ["Cl", "4e", 0, 0.1158, 0.25], ["Cl", "8f", 0.1321, 0.2166, 0.6634], ["Cl", "8f", 0.1454, 0.418, 0.9205]]}}, "values": {"formation_energy_eV_per_atom": -1.354, "energy_above_hull_meV_per_atom": 65, "band_gap_eV": 2.03, "gap_is_direct": false, "least_direct_gap_eV": 2.04, "density_g_per_cm3": 3.39, "volume_Å3_per_atom": 29.2, "magnetic_order": "antiferromagnetic", "kind_of_order_is_decided_in_this_method": true, "net_moment_μB_per_formula_unit": 0.0, "formation_energy_with_spin_orbit_eV_per_atom": -1.332, "band_gap_with_spin_orbit_eV": 2.03, "dimensions_of_bonding": 2, "is_polar": false, "nearest_neighbours_Å": {"Fe–Cl": 2.19, "Tl–Cl": 2.83, "K–Cl": 3.05}, "neighbours": {"K": "6 Cl (2 at 3.05, 2 at 3.10 and 2 at 3.29 Å)", "Tl": "3 Cl (1 at 2.83 and 2 at 3.30 Å) [TlCl₃, flat, with angles of 73 and 146°; 6 more Cl at 3.60 to 3.69 Å]", "Fe": "4 Cl (2 at 2.19 and 2 at 2.23 Å) [FeCl₄ tetrahedron, angles 102 to 112°]", "Cl1": "1 Tl at 2.83 Å and 2 K at 3.05 Å", "Cl2": "1 Fe at 2.19 Å and 1 Tl at 3.30 Å (Fe–Cl–Tl 108°)", "Cl3": "1 Fe at 2.23 Å and 2 K at 3.10 and 3.29 Å"}, "lowest_mixture_of_other_formulas": [{"formula": "KFeCl4", "space_group": "P2_1/c", "share_of_atoms": 0.375, "formation_energy_eV_per_atom": -1.492, "structure_is_from": "the Materials Project"}, {"formula": "Tl2Cl3", "space_group": "Pnma", "share_of_atoms": 0.312, "formation_energy_eV_per_atom": -1.08, "structure_is_from": "the Materials Project"}, {"formula": "KFeCl3", "space_group": "Pnma", "share_of_atoms": 0.312, "formation_energy_eV_per_atom": -1.671, "structure_is_from": "the Materials Project"}], "energy_above_that_mixture_meV_per_atom": 65}, "notes_on_the_results": {"notes": ["The lowest orders that were compared lie within 1 meV per magnetic atom of each other, so in this method the crystal would order only below about 10 K, if at all, unless other pairs of spins couple more strongly.", "The crystal's relaxation moved far from the starting structure.", "Through its 3 Cl, Tl shares corners with 2 Fe. Through its 4 Cl, Fe shares corners with 2 Tl. That count leaves out K.", "The strongest bonds, judged by their lengths, form layers, and the shortest contact between those is Tl–Cl at 3.30 Å.", "Occupations of the d shells' natural orbitals, out of 1 for each spin, with U = 2.5 eV on Fe: Fe, majority 1.00 × 4, 0.99 and minority 0.25, 0.24, 0.23, 0.13 × 2.", "The band gap is indirect, from a point near k = (0.44, 0, 0.13) to the zone-boundary point k = (0, 0, 0.5). At their nearest, the two edges' k-points lie 0.29 Å⁻¹ apart. The least direct gap lies at a point near k = (0.34, 0, 0.23). Here k is in the reciprocal axes of the conventional cell."]}, "run_times": {"relaxation_and_ground_state": ["The learned potential PET-OMat, first guess at the structure, which DFT may not use (16 atoms): 7 s on 4 vCPUs (AMD EPYC).", "Our DFT code, r²SCAN+U+rVV10 single point, 20 runs (spin-polarised): from 4 s (16 atoms, 24 k-points, light settings) to 35 s (32 atoms, 18 k-points, light settings) on 16 vCPUs, summing to 5.5 min.", "Our DFT code, r²SCAN+U+rVV10 relaxation, 4 runs (16 atoms, spin-polarised): from 28 s (90 k-points, 2 steps) to 58 s (18 k-points, 15 steps) on 16 vCPUs (Intel Xeon), summing to 2.8 min.", "Our DFT code, r²SCAN+U+rVV10 single point (16 atoms, 3×3×3 k-mesh, light settings): 55 s on 4 vCPUs (Intel Xeon).", "Our DFT code, r²SCAN+U+rVV10 single point with band energies, 3 runs (16 atoms, spin-polarised): from 8 s (16 k-points, bands at 12 k-points) to 61 s (90 k-points, bands at 68 k-points) on 16 vCPUs, summing to 86 s.", "Our DFT code, r²SCAN+U+rVV10+SOC single point with band energies (16 atoms, 16 k-points, bands at 12 k-points): 34 s on 16 vCPUs (Intel Xeon).", "Together these used 2.8 vCPU-hours."]}}